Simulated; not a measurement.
{"formula": "HfPd7Ga2", "space_group": "I4/mmm", "property": "plasma frequency and Fermi velocity", "method": {"name": "r²SCAN", "program": "The DFT code and BoltzTraP2 26.3.1", "known_error": "In our tests on 28 metals, its plasma frequencies missed the measured ones by 13% in the median and were mostly too high, most of all in the magnets Fe and FeSn, at 1.7 and 2.6 times the measured."}, "notes": ["BoltzTraP2 interpolated the bands from 157 irreducible k-points. The sums over the Fermi surface are at 300 K, without spin–orbit coupling. The plasma frequency is Drude's, unscreened. All electrons are taken to have one mean free path λ, which isn't calculated. Correlations that make electrons heavier are left out."], "values": {"plasma_frequency_eV": 3.28, "rms_fermi_velocity_1e5_m_per_s": 4.18, "resistivity_times_mean_free_path_1e-16_ohm_m2": 24.3, "lowest_plasma_frequency_eV": 2.34, "highest_plasma_frequency_eV": 3.66, "resistivity_times_mean_free_path_along_best_axis_1e-16_ohm_m2": 19.7, "resistivity_times_mean_free_path_along_worst_axis_1e-16_ohm_m2": 45.5}, "structure": {"cell": {"a": 4.035, "c": 19.756}, "sites": [["Hf", "2a", 0, 0, 0], ["Pd", "2b", 0, 0, 0.5], ["Pd", "4d", 0, 0.5, 0.25], ["Pd", "8g", 0, 0.5, 0.0983], ["Ga", "4e", 0, 0, 0.3251]], "relaxed_in": "r²SCAN", "starting_structure": "a calculated one from the Alexandria database"}, "ground_state": {"method": "r²SCAN", "program": "dft", "energy_above_hull_meV_per_atom": 52, "magnetic_order": "none"}, "notes_on_the_results": {"notes": ["The plasma frequency is 3.66 eV in the ab plane and 2.34 along c, with a root mean square of 3.28. On their own k-mesh, these sums have 0.38 states per eV and atom at the Fermi level.", "The resistivity times λ is 19.7 × 10⁻¹⁶ Ω m² in the ab plane and 45.5 along c, with a harmonic mean of 24.3."]}, "run_times": {"this_property": ["r²SCAN single point with band energies (10 atoms, 288 k-points, bands at 60 k-points): 20 s on 4 vCPUs (Intel Xeon).", "r²SCAN single point with band energies, 2 runs (10 atoms, 288 k-points): 11 s (bands at 157 k-points) and 24 s (bands at 320 k-points) on 16 vCPUs (AMD EPYC).", "BoltzTraP2, band interpolation and Boltzmann transport, 2 runs (10 atoms, 4 bands): 5 s (60 irreducible k-points) and 6 s (157 irreducible k-points) on 4 vCPUs (AMD EPYC).", "Together these used 11 vCPU-minutes."]}}